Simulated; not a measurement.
{"formula": "Mn2VTe4", "space_group": "C2/m", "property": "magnetic ground state among collinear orders", "method": {"name": "r²SCAN", "program": "dft", "known_error": "On metals of V to Ni other than oxides and halides in our tests, it told rightly whether a magnet has a net moment or is an antiferromagnet in 82 of 96, made strong magnets' net moments 14% too large on average, and gave moments to 13 of 22 that have no magnetic order. Its competing phases and elements may have used any of our builds. Put on one zero, their energies agreed within 0.13 meV per atom in nine of ten, but about one magnetic run in fifty ended in another state."}, "notes": ["The moments are spins alone, and a site's is that within a sphere whose radius is about 0.4 of its atom's shortest bond.", "A label such as Te1 counts that element's sites, in the structure's order.", "The values with spin–orbit coupling rest on a further run, with no atom moved and the spins started along c. All the others leave it out.", "The polarisation is averaged over about 0.1 eV.", "Moments that are too large can reverse the polarisation's sign, as they do in iron.", "In our tests r²SCAN made most magnetic metals' net moments too large, a few by over half. A weak moment can be several times too large, and even a large one may not be real."], "caution": "Some of these results are doubtful; see the notes after them.", "values": {"magnetic_order": "ferromagnetic", "kind_of_order_is_decided_in_this_method": true, "net_moment_μB_per_formula_unit": 11.0, "magnetisation_T": 0.72, "site_moments_μB": {"Mn": 4.22, "V": 2.42, "Te1": -0.15, "Te2": -0.09}, "spin_polarisation_at_fermi_level_percent": 97, "with_spin_orbit": {"sizes_of_spin_moments_μB": {"Mn": 4.23, "V": 2.43}, "net_spin_moment_μB_per_formula_unit": 11.06}, "without_it_on_the_same_k_points": {"sizes_of_spin_moments_μB": {"Mn": 4.22, "V": 2.42}, "net_spin_moment_μB_per_formula_unit": 11.02}, "list_of_orders": [{"order": "parallel spins", "energy_meV_per_magnetic_atom": 0}, {"order": "spins opposed in none of the Mn–V pairs at 3.27 Å, none of the Mn–Mn pairs at 3.83 Å, all at 4.33 Å and none of the Mn–V pairs at 5.23 Å", "energy_meV_per_magnetic_atom": 65}, {"order": "spins opposed in all of the Mn–V pairs at 3.27 Å, all of the Mn–Mn pairs at 3.83 Å, none at 4.33 Å and all of the Mn–V pairs at 5.23 Å", "energy_meV_per_magnetic_atom": 67}, {"order": "Mn opposed to V (spins opposed in all of the Mn–V pairs at 3.27 Å, none of the Mn–Mn pairs at 3.83 Å, none at 4.33 Å and all of the Mn–V pairs at 5.23 Å)", "energy_meV_per_magnetic_atom": 71}]}, "structure": {"cell": {"a": 14.124, "b": 4.079, "c": 7.034, "beta": 118.29}, "sites": [["Mn", "4i", 0.2625, 0, 0.2828], ["V", "2a", 0, 0, 0], ["Te", "4i", 0.1128, 0, 0.4477], ["Te", "4i", 0.3694, 0, 0.0254]], "relaxed_in": "r²SCAN", "starting_structure": "a calculated one from the Alexandria database"}, "ground_state": {"method": "r²SCAN", "program": "dft", "energy_above_hull_meV_per_atom": 49}, "notes_on_the_results": {"notes": ["By their coarse meshes of k-points, the list's energies can be several meV off.", "This is the lowest state found from 15 collinear starts. The list's distances and energies, per Mn or V atom, are from rougher runs with fewer k-points, on the structure relaxed from parallel spins. With the two compared states relaxed and with the full k-points, the best other state (spins opposed in all of the Mn–V pairs at 3.27 Å, all of Mn–Mn at 3.83 Å, none at 4.33 Å and all of Mn–V at 5.23 Å) lies 52 meV per Mn or V atom higher. The list leaves out further states, from +74 up.", "It isn't a half-metal: the minority spin has a gap of 0.23 eV, but the Fermi level lies 0.23 eV below it."]}}